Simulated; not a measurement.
{"formula": "Zr6GaSn", "space_group": "Pm-3", "property": "magnetic ground state among collinear orders", "method": {"name": "r²SCAN", "program": "dft", "known_error": "On metals with no moment on V to Ni or in an f shell in our tests, it told rightly whether a magnet has a net moment or is an antiferromagnet in 4 of 7, gave moments to 7 of 18 that have no magnetic order, and made weak magnets' moments several times too large. Its competing phases and elements may have used any of our builds. Put on one zero, their energies agreed within 0.13 meV per atom in nine of ten, but about one magnetic run in fifty ended in another state."}, "notes": ["The moments are spins alone, and a site's is that within a sphere whose radius is about 0.4 of its atom's shortest bond.", "The values with spin–orbit coupling rest on a further run, with no atom moved and the spins started along c. All the others leave it out.", "The polarisation is averaged over about 0.1 eV."], "caution": "Some of these results are doubtful; see the notes after them.", "values": {"magnetic_order": "ferromagnetic", "kind_of_order_is_decided_in_this_method": true, "net_moment_μB_per_formula_unit": 1.42, "magnetisation_T": 0.095, "site_moments_μB": {"Zr": 0.11}, "spin_polarisation_at_fermi_level_percent": 25, "with_spin_orbit": {"net_spin_moment_μB_per_formula_unit": 1.07}, "without_it_on_the_same_k_points": {"net_spin_moment_μB_per_formula_unit": 1.07}, "list_of_orders": [{"order": "parallel spins", "energy_meV_per_magnetic_atom": 0}, {"order": "no moments", "energy_meV_per_magnetic_atom": 5.7}]}, "structure": {"cell": {"a": 5.57}, "sites": [["Zr", "6f", 0.2459, 0, 0.5], ["Ga", "1a", 0, 0, 0], ["Sn", "1b", 0.5, 0.5, 0.5]], "relaxed_in": "r²SCAN", "starting_structure": "a calculated one from the Alexandria database"}, "ground_state": {"method": "r²SCAN", "program": "dft", "energy_above_hull_meV_per_atom": 66}, "notes_on_the_results": {"notes": ["By their coarse meshes of k-points, the list's energies can be several meV off.", "DFT often gives a metal weak moments that the real one lacks, so this one's may not be real.", "This is the lowest state found from seven collinear starts. The list's distances and energies, per Zr, are from rougher runs with fewer k-points, on the structure relaxed from parallel spins. With the full k-points, and relaxed only where that promised a gain, the best other state lies 6.9 meV per Zr higher."]}}